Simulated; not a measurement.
{"formula": "MgMoTeO6", "space_group": "P2_12_12", "property": "point defect", "of": {"defect": "Te on Mg's site"}, "method": {"name": "HSE06 supercell at one k-point, with the atoms held where r²SCAN+rVV10 left them after a search in PBEsol, and corrected for its size", "program": "VASP 6.6.1, with our DFT code for the band gap and the permittivities, and pydefect 0.10.1 for the correction", "known_error": "This sort of defect wasn't checked systematically, but donors' levels deeper than 0.1 eV were 0.3 eV from measured ones on average, and anion vacancies' 0.5 eV."}, "notes": ["Charges from +4 to +2 were calculated, in a supercell of 72 atoms whose images lie 10.3 Å apart. There, at one mean-value k-point, away from Γ, VASP relaxed eleven defect structures with PBEsol, and then, with r²SCAN+rVV10, the best at each charge that the defect held. A relaxation stops, often at its first step in the second functional, once it is predicted to gain under 4 meV more in the first or 8 meV in the second, and that gain is counted. One that runs out of steps may have up to 50 meV left. The size correction (after Kumagai and Oba) uses a static permittivity of 6 to 21 by axis.", "Only the nearest neighbours are listed, so longer bonds may be left out.", "In such a compound of Mo, HSE06's gap may be too wide as well as too narrow, and the levels' depths err with it.", "The remaining notes are on the crystal's structure and ground state.", "In a wide-gap oxide of Ti, V, Nb, Ta, Mo or W, the gap in r²SCAN+rVV10 is typically 0 to 15% below the measured edge of absorption, by our tests."], "structure": {"cell": {"a": 5.02, "b": 5.255, "c": 8.816}, "sites": [["Mg", "2a", 0, 0, 0.0317], ["Mo", "2b", 0, 0.5, 0.6889], ["Te", "2b", 0, 0.5, 0.2465], ["O", "4c", 0.1492, 0.2831, 0.5721], ["O", "4c", 0.2233, 0.671, 0.1065], ["O", "4c", 0.2346, 0.1733, 0.2068]], "relaxed_in": "r²SCAN+rVV10", "starting_structure": "a measured one from the Crystallography Open Database"}, "values": {"host_band_gap_eV": 4.19, "stable_charges": null, "transition_levels": [{"charges": "+4/+2", "above_valence_band_eV": null, "below_conduction_band_eV": null}, {"charges": "+2/+1", "above_valence_band_eV": null, "below_conduction_band_eV": null}, {"charges": "+1/0", "above_valence_band_eV": null, "below_conduction_band_eV": null}]}, "ground_state": {"method": "r²SCAN+rVV10", "program": "our DFT code", "energy_above_hull_meV_per_atom": 11, "magnetic_order": "none"}, "notes_on_the_results": {"notes": ["VASP then ran HSE06 on three of the defect's structures and on the perfect cell, with the atoms held. Those are the states that were stable in r²SCAN or might become so, and the hybrid hasn't tested any other charge. The valence-band top is the perfect cell's highest level, moved by r²SCAN's step from its k-point to the true top, and the gap of 4.2 eV is HSE06's by our DFT code. These values leave out spin–orbit coupling, which narrows the ground state's gap by 0.03 eV.", "The study in r²SCAN has these doubts. At a charge of +4, but for the move of the valence-band top to HSE06's, holes are bound hardly more deeply than in the perfect crystal, if at all, and may lie on the host. So that charge isn't counted. Whether a charge more positive than +2 is stable isn't known, since that turns on an energy that this method can't give. Whether a charge more negative than +2 is stable isn't known, since that turns on an energy that this method can't give. The hybrid ran only on its structures, so a level beside a charge of +4, +1 and 0 isn't settled here either.", "As the Fermi level rises through the gap, the defect's charge seems to go from +4 to +2, then +1, then 0. (+4/+2) isn't settled, and came out 1.07 eV above the valence-band top and 3.12 eV below the conduction-band bottom. It takes more than one electron at once (negative U), and there the charge +3 lies 0.32 eV higher. (+2/+1) isn't settled: at a charge of +1, its electron might trap itself in so polar a crystal, and no distortion that would trap it was calculated. (+1/0) isn't settled: at a charge of +1, its electron might trap itself in so polar a crystal, and no distortion that would trap it was calculated. It isn't known whether the defect can turn negative.", "Counting from the valence-band top, the study from r²SCAN+rVV10's energies, in the same gap, has (+4/+2) at 1.10 eV; (+2/+1) not settled; (+1/0) not settled. Not all of that study's levels are settled.", "At a charge of +4, it has 6 O at 1.92 to 1.99 Å, where Mg had 6 O at 2.05 to 2.16 Å. At a charge of +2, it has 6 O at 2.15 to 2.20 Å, where Mg had 6 O at 2.05 to 2.16 Å."]}, "run_times": {"this_property": ["Our DFT code, r²SCAN single point, 2 runs (18 atoms): 19 s (48 k-points) and 27 s (150 k-points) on 4 vCPUs (AMD EPYC).", "Our DFT code, r²SCAN single point with band energies (18 atoms, 48 k-points, bands at 72 k-points): 12 s on 16 vCPUs (AMD EPYC).", "Our DFT code, r²SCAN single point with band energies, 3 runs (18 atoms): from 19 s (48 k-points, bands at 27 k-points) to 22 s (72 k-points, bands at 4 k-points) on 4 vCPUs (AMD EPYC), summing to 63 s.", "Our DFT code, HSE06 single point with band energies (18 atoms, 24 k-points, bands at 6 k-points): 81 s on 16 vCPUs (AMD EPYC).", "Our DFT code, r²SCAN DFPT Γ-point phonons, permittivity and Born charges with their ground state (18 atoms, 48 k-points, further k-points of its own for the field's response): 58 s on 16 vCPUs (AMD EPYC).", "pydefect, finite-size charge corrections, 17 runs: 2 to 3 s each on 4 vCPUs, summing to 38 s.", "Its runs, timed or not, include those on the perfect crystal, and the semilocal search for the defect's structures."]}}